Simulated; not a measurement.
{"formula": "TiIr2Ga2", "space_group": "Pmmn", "property": "Mössbauer parameters", "of": {"nucleus": "193Ir"}, "method": {"name": "r²SCAN", "program": "dft", "known_error": "These runs use's own PAW data, which differ from the ground state's."}, "notes": ["Spin–orbit coupling is left out, which can move the gradients at and beside Ir. In our tests it moved some heavy elements' by next to nothing, and Bi's in Bi₂Se₃ by over half."], "values": {"sites": {"Ir1": {"isomer_shift_mm_per_s": 1.26, "quadrupole_splitting_mm_per_s": -0.6, "Vzz_1e21_V_per_m2": -3.88, "asymmetry": 0.14, "Vzz_axis": "along c"}, "Ir2": {"isomer_shift_mm_per_s": 0.12, "quadrupole_splitting_mm_per_s": -0.59, "Vzz_1e21_V_per_m2": -3.7, "asymmetry": 0.4, "Vzz_axis": "along b"}}, "mean_isomer_shift_mm_per_s": 0.69}, "structure": {"origin_choice": 2, "cell": {"a": 4.083, "b": 4.204, "c": 9.335}, "sites": [["Ti", "2a", 0.25, 0.25, 0.1792], ["Ir", "2b", 0.25, 0.75, 0.3356], ["Ir", "2b", 0.25, 0.75, 0.9957], ["Ga", "2a", 0.25, 0.25, 0.4958], ["Ga", "2a", 0.25, 0.25, 0.8242]], "relaxed_in": "r²SCAN", "starting_structure": "a calculated one from the Alexandria database"}, "ground_state": {"method": "r²SCAN", "program": "dft", "energy_above_hull_meV_per_atom": 72, "magnetic_order": "none"}, "notes_on_the_results": {"notes": ["The parameters are for atoms at rest. Velocities are for the γ ray of 73 keV. The splitting has the sign of eQVzz, for the ground level's tabulated quadrupole moment Q of +751 mb (Stone, IAEA, INDC(NDS)-0833, 2021). A site's number counts its element's sites in the structure's order.", "By Löwdin's projections in the DFT code, Ir1's d orbitals hold 8.12 electrons, and dxy + dx²−y² − (dxz + dyz)/2 − dz² is +0.07, with z along the axis of Vzz; Ir2's d orbitals hold 8.02 electrons, and dxy + dx²−y² − (dxz + dyz)/2 − dz² is +0.03, with z along the axis of Vzz. These counts move charge from anions to cations, so they compare only between sites with like neighbours, and to about 0.03 electron. A positive imbalance makes Vzz more positive, but uneven p orbitals, which aren't counted, often outweigh it.", "The isomer shift is against Ir metal, from the density at the nucleus by a straight line that is fitted to the measured shifts of 7 sites. So few sites make the known error itself unsure, and five of them are complex ions, which we calculated in salts of our own choice."]}, "run_times": {"this_property": ["r²SCAN single point with electric field gradients (10 atoms, 2,352 k-points): 84 s on 4 vCPUs (Intel Xeon).", "r²SCAN single point with electric field gradients on a coarser k-mesh as a check (10 atoms, 1,200 k-points): 1.7 min on 4 vCPUs (Intel Xeon).", "r²SCAN single point (10 atoms, 576 k-points): 27 s on 4 vCPUs (AMD EPYC).", "Together these used 14 vCPU-minutes."]}}